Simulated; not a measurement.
{"formula": "Co2ZnSn", "space_group": "Fm-3m", "property": "optical response and colour of a metal", "method": {"name": "r²SCAN", "program": "dft", "known_error": "In our tests on 21 metals, its reflectance near 633 nm missed the measured one by 4 percentage points in the median, but by 19 to 28 in copper, TiN and AuAl₂, and in an earlier test by 38 in VN."}, "notes": ["The spectrum is that of independent particles, without local fields or spin–orbit coupling. The free electrons' damping isn't calculated, but taken as 0.1 eV. The transitions between bands are smeared by 0.1 eV, and their lifetimes, which would smooth peaks and dips, are left out.", "A reflectance is a flat surface's at normal incidence, and the colour is that of its mirror reflection in daylight. They and ε are means over polarisations. The film is free-standing and has that mean ε, and the sunlight is AM1.5G. The sphere is far smaller than the wavelength, and a value for a range is a mean over photon energy.", "These are the figures of the magnetic order that is given, and can change much with that order. The plasma energy and colour can be far off if the moments are false. Its magnetic order, with its orbitals, has less symmetry than the structure, and so adds to any difference between polarisations. Domains, or warmth, would average that part out.", "The lowest plasmon is taken as the first energy at which ε₁ rises through zero with an ε₂ under 2, or under 5 if that zero is sharp. The strongest peak of energy loss can lie far higher. Over 8 eV ε₁ often grazes zero, so the plasmon can be many eV wide, and another zero could have counted. Its energy hasn't been tested against measurement.", "The remaining notes are on the crystal's structure and ground state.", "r²SCAN puts the magnetic metals Cr, Fe and Co too low in energy beside many of their compounds, so one that has been made can seem unstable, most of all where that element is among its competing phases. r²SCAN puts grey tin, the reference for Sn, about 0.1 eV per atom too far below white tin, the metal (against the real difference in Mehl et al., arXiv:2010.07168). So a metal's formation energy can be about 0.1 eV too high for each Sn atom, as our fit to measured intermetallics also finds, with a wide scatter. That changes its energy above the hull only where elemental Sn is a competing phase.", "r²SCAN can give a metal moments that are too large, or that the real one lacks, and can choose the wrong order."], "caution": "The crystal's structure or ground state is in some doubt; see the notes after the results.", "structure": {"cell": {"a": 5.963}, "sites": [["Co", "8c", 0.25, 0.25, 0.25], ["Zn", "4a", 0, 0, 0], ["Sn", "4b", 0.5, 0.5, 0.5]], "relaxed_in": "r²SCAN", "starting_structure": "a calculated one from the Alexandria database"}, "values": {"unscreened_plasma_energy_of_free_electrons_eV": 4.45, "polarisation_of_plasmon_and_onset": "in the direction in which the crystal conducts best", "lowest_plasmon_eV": 18.23, "interband_onset_eV": null, "reflectance_percent": {"450 nm": 38, "550 nm": 47, "633 nm": 47, "650 nm": 47}, "permittivity_at_633_nm": {"ε1": 2.5, "ε2": 16}, "interband_ε2": {"0.5 eV": 21, "0.75 eV": 22, "1 eV": 22, "1.25 eV": 20, "1.5 eV": 18, "2 eV": 15, "3 eV": 8.9, "5 eV": 9.0}, "colour_CIELAB": {"L*": 74, "a*": -4, "b*": 9, "C*": 10}, "sunlight_absorbed_by_an_opaque_piece_percent": 49, "daylight_through_a_10_nm_film_percent": 30, "width_of_hyperbolic_range_eV": null, "absorption_of_a_small_sphere_in_water_um2_per_um3": {"400 to 700 nm": 18, "700 to 1350 nm": 7.0}, "mean_interband_ε2_from_800_to_2500_nm": 21}, "ground_state": {"method": "r²SCAN", "program": "dft", "energy_above_hull_meV_per_atom": 117, "magnetic_order": "antiferromagnetic"}, "notes_on_the_results": {"notes": ["The free electrons' plasma energy is 4.45 eV (4.9 along a, 4.9 along b and 3.3 along c). The plasmon is given for light polarised in the direction in which the crystal conducts best. That polarisation's ε₁ first rises through zero at 1.45 eV, but with an ε₂ of 17 that is too damped to count as a plasmon. The lowest zero that is sharp, or has little loss, is the plasmon at 18.23 eV.", "Up to 8 eV, the mean ε₂ of the transitions between bands has local peaks of 13 at 4.5 eV and 18 at 5.9 eV. For light polarised in the direction in which the crystal conducts best, the ε₂ of the transitions between bands is already over 1 at 0.3 eV, the lowest energy that is looked at, so no onset is given. A clear window, in which it stays under 1 just above the plasmon, is looked for only where the plasmon lies under 5 eV.", "At 633 nm, depending on the polarisation, the reflectance runs from 45 to 51%, a contrast of 6 points.", "Between 0.5 and 5 eV, a small sphere of it in water absorbs with its most prominent peak at 4.96 eV, where its cross-section for each volume is 44 μm² per μm³ and ε is 1.3 + 9.0i for the polarisation that absorbs most. The sphere's plasmon needs ε₁ near −3.5 and a small ε₂.", "From 0.61 eV to 1.45 eV, ε₁ is negative for one polarisation and positive for another, and that is the widest of several such stretches. But to count as hyperbolic it has to be larger in size than ε₂ in both, and no such range is 0.05 eV wide. Within that stretch it comes nearest at 0.93 eV, where ε is −8.7 + 22i along a and 11 + 27i along c.", "The order of its spins splits polarisations that the structure makes alike, so its contrast between polarisations and any hyperbolic range may owe something to that order, and aren't given as values.", "The remaining notes are on the crystal's structure and ground state.", "In its magnetic order, a distortion strains the crystal by up to 2.4%, which is averaged out in the structure that is given."]}, "run_times": {"this_property": ["r²SCAN single point with independent-particle optics (8 atoms, 768 k-points, 384-point k-mesh for the optics, 116 bands, k·p interpolation between the k-points, spin-polarised): 2.5 min on 4 vCPUs (AMD EPYC)."]}}